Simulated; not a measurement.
{"property": "XPS core-level shifts at a defect", "host": "wurtzite AlN", "formula": "AlN", "space_group": "P6_3mc", "defect": "Ge on a site of Al next to an interstitial N", "symbol": "Ge_Al–N_i(0)", "charge": 0, "series": ["Core-level shifts of Ge in wurtzite AlN", "Core-level shifts of the host's atoms around a guest on a site of Al next to an interstitial N in wurtzite AlN"], "method": "Every value is calculated by DFT, and not measured, in the plane-wave PAW program VASP 6.6.1. The cell has 160 sites, on a lattice from r²SCAN in our DFT code, with one mean-value k-point, a cutoff of 410 eV, a finer grid for the density than usual and the PAW files Al_GW, Ge_d_GW and N. The start is the lowest state of this charge in an earlier search of many sites, shapes and spins, in r²SCAN and HSE06. Its relaxation is in the meta-GGA r²SCAN, as a closed shell. That state's bonds, charges and core levels are used to choose at most three atoms, within 5.5 Å of the defect. On that structure, r²SCAN, the screened hybrid HSE06 and the GGA PBEsol give each one's binding energy as the difference of two total energies (ΔSCF), without and with a whole core hole. Its electron leaves the cell, the valence electrons relax, and the atoms and the other core electrons are held. The hole has no spin, and there is no spin–orbit coupling. Such an energy holds a constant of the PAW file, so only its shift is given, from a reference in the same supercell. Our own code aligns each cell with the perfect one by its far atoms' core levels, and takes out the potential of a charged defect's images, as Kumagai and Oba's point charges (Phys. Rev. B 89, 195205) in the crystal's calculated static permittivity. Bader charges are from critic2, with the smooth valence density summed in the whole density's basins, so they can differ from all-electron ones. The warm-ups start from neutral atoms' density, which in a charged cell draws a harmless warning from VASP's mixer (BRMIX).", "definitions": "A positive shift is to a higher binding energy. It's that between two peaks of one sample, with one Fermi level, in the limit of few defects. A defect that moves the Fermi level also moves all the peaks together, which isn't counted. A charged defect's own potential is counted, with no screening by free carriers or by a nearby defect of the other sign. The initial-state part is from the Kohn–Sham core level in the ground state, and the screening part is the rest, which is negative where the electrons screen the hole better than at the reference. The final state is the one that an SCF with a closed shell reached, and there are no satellites, widths or intensities. Few atoms lie beside a dilute defect, so a shift doesn't show that its peak could be seen. A small v is a vacancy.", "lab_check": "This method missed its lab check, whose mark was a mean miss of 25%. On 36 shifts of a host's atom with one or two known bonds changed, r²SCAN's mean miss was 0.63 eV, or 56% of the measured shifts' mean size (59% in HSE06 and 52% in PBEsol). Of the 34 that were measured at 0.3 eV or more, it gave 33 the right sign and 1 almost no shift, but it gave the smaller shift of Si–H in silicon the wrong sign. All are lines of O, C, Si, Ge or As, so no metal's line was checked, and none was measured at a lone defect in a bulk crystal. They are of the same bond at a surface, at an interface or in a film, where its strain, screening and charge differ. Our shift was too large in 13 of the 14 where our defect was charged (mostly O–H), and too small in 15 of the 22 where it was neutral. On 6 shifts between two forms of a guest, mostly in heavily doped or implanted samples, r²SCAN's mean miss was 2.55 eV (89%), with every sign right. Most of that miss is from two shifts in SiO₂ between forms of opposite charge, which it made about 2.5 times too large.", "known_error": "In our tests in r²SCAN, a cell about twice as large moved 35 shifts at 16 charged defects by a mean 0.02 eV (1.5% of their mean size) and at most 0.08, and 12 shifts at 6 neutral ones by a mean 0.04 eV (6%) and at most 0.15, at a deep defect in silicon. A cutoff of 600 eV with harder PAW files for the light elements moved 20 shifts by a mean 0.01 eV (0.7%). Like atoms' core levels in the perfect cells differ by up to 0.04 eV, and mostly by under 0.01, so a shift of under 0.1 eV means little. Searching 61 defects again, with three times the random moves, found a lower state at 7 of their 183 stable charges (4%).", "notes": ["In our tests on a few gas molecules, the frozen core of this PAW file for Al put two Al 2p shifts a mean 0.15 eV (12%) off all-electron ΔSCF's in PySCF."], "lines": [{"line": "Ge 2p", "atom": "Ge2", "which": "the defect's own Ge", "neighbours_in_r²SCAN": "4 N at 1.75 to 1.89 Å", "Bader_charge_in_r²SCAN_e": 2.0, "against": "the line of Ge_Al(+1) in the same crystal", "shift_eV": {"r²SCAN": -1.02, "HSE06": -1.01, "PBEsol": -0.98}, "agreement_between_methods": "The three methods agree on the sign. They span 0.04 eV, or 4% of their mean size.", "parts_in_r²SCAN_eV": {"initial_state": -0.91, "screening": -0.11}, "alignment_and_images_included_in_r²SCAN_eV": -0.36, "reference_sites_in_r²SCAN": [{"neighbours": "4 N at 1.87 to 1.88 Å", "Bader_charge_e": 2.03}]}, {"line": "N 1s", "atom": "N1", "which": "part of the defect itself, on no site of N's own or sharing one", "neighbours_in_r²SCAN": "1 N at 1.47 Å, 1 Ge at 1.75 Å and 3 Al at 2.03 to 2.12 Å", "Bader_charge_in_r²SCAN_e": -1.41, "against": "the line of N in the perfect crystal", "shift_eV": {"r²SCAN": 0.81, "HSE06": 0.8, "PBEsol": 0.88}, "agreement_between_methods": "The three methods agree on the sign. They span 0.08 eV, or 10% of their mean size.", "parts_in_r²SCAN_eV": {"initial_state": 0.88, "screening": -0.07}, "alignment_and_images_included_in_r²SCAN_eV": 0.05, "reference_sites_in_r²SCAN": [{"neighbours": "4 Al at 1.89 to 1.90 Å", "Bader_charge_e": -2.41}]}, {"line": "Al 2p", "atom": "Al7", "which": "the Al whose bonds the defect changes most, or one of several such, which is on or near a site of its own, 2.0 Å from the nearest part of the defect", "neighbours_in_r²SCAN": "5 N at 1.91 to 2.03 Å", "Bader_charge_in_r²SCAN_e": 2.44, "against": "the line of Al in the perfect crystal", "shift_eV": {"r²SCAN": 0.12, "HSE06": 0.11, "PBEsol": 0.09}, "agreement_between_methods": "The three methods don't settle the sign, as at least one is within 0.1 eV of zero. They span 0.03 eV, or 28% of their mean size.", "parts_in_r²SCAN_eV": {"initial_state": 0.18, "screening": -0.06}, "alignment_and_images_included_in_r²SCAN_eV": 0.05, "reference_sites_in_r²SCAN": [{"neighbours": "4 N at 1.89 to 1.90 Å", "Bader_charge_e": 2.41}]}], "structure_in_r²SCAN": {"shape": "One Ge lies 0.37 Å from a 4-fold site of Al, with 4 N at 1.75 to 1.89 Å. One N lies 0.94 Å from a 4-fold site of N, with 1 N at 1.47 Å, 1 Ge at 1.75 Å and 3 Al at 2.03 to 2.12 Å. Those two atoms are 1.75 Å apart.", "largest_force_eV_per_Å": 0.02, "triplet_above_the_closed_shell_at_this_structure_and_k_point_eV": 4.16, "nearest_and_most_shifted_atoms": {"columns": "atom, x, y and z (Å from the defect's middle), Bader charge (e), and initial-state shift (eV; Al 2p, Ge 2p and N 1s) from its own site in the perfect crystal, or for one of the defect's own atoms from its reference", "rows": ["N1 -0.762 -0.427 0.050 -1.41 +0.88", "Ge2 0.762 0.428 -0.050 +2.00 -0.91", "N3 -1.530 -0.928 -1.103 -1.58 +0.21", "N4 2.114 -0.604 -0.810 -2.14 +0.98", "N5 0.561 2.118 -0.810 -2.14 +0.96", "N6 0.672 0.372 1.833 -2.13 +0.41", "Al7 -1.049 -0.626 2.052 +2.44 +0.18", "Al8 -2.679 0.237 -0.193 +2.43 -0.10", "Al9 -1.128 -2.499 -0.201 +2.43 -0.12", "N10 -2.706 0.273 1.719 -2.40 -0.40", "N11 -1.102 -2.512 1.706 -2.40 -0.35", "Al12 3.673 0.284 -0.203 +2.41 +0.13", "Al13 2.112 3.027 -0.212 +2.41 +0.16", "Al14 -1.134 -0.678 -2.868 +2.41 -0.21", "Al15 0.526 2.142 2.353 +2.41 -0.05", "Al16 2.127 -0.646 2.354 +2.41 -0.05", "N17 -4.256 -0.642 -0.802 -2.41 -0.35", "N18 -2.678 -3.419 -0.798 -2.41 -0.35"]}, "references": {"Ge_Al(+1)": "One Ge lies on a 4-fold site of Al, with 4 N at 1.87 to 1.88 Å."}, "primitive_cell_Å": ["3.1071 0.0000 0.0000", "-1.5536 2.6908 0.0000", "0.0000 0.0000 4.9789"], "supercell_matrix": [[-4, 0, 0], [1, -2, 2], [2, 5, 0]], "nearest_image_Å": 12.4}, "run_times": ["r²SCAN relaxation in VASP, with core levels and a triplet's single point, 2 runs (160 to 161 atoms): 377 to 828 s each on 16 vCPUs (AMD EPYC).", "r²SCAN relaxation of the perfect cell in VASP, with core levels (160 atoms): 212 s on 16 vCPUs (AMD EPYC).", "r²SCAN single point in VASP, and its Bader charges in critic2, 3 runs (160 to 161 atoms): 374 to 560 s each on 16 vCPUs (AMD EPYC, Intel Xeon).", "r²SCAN single points without a core hole and with each, in VASP, from a semilocal warm-up, 4 runs (160 to 161 atoms): 349 to 1,089 s each on 16 vCPUs (AMD EPYC, Intel Xeon).", "HSE06 single point without a core hole, in VASP, from a semilocal warm-up, 3 runs (160 to 161 atoms): 674 to 840 s each on 16 vCPUs (AMD EPYC).", "HSE06 single point with a core hole, in VASP, from a semilocal warm-up, 6 runs (160 to 161 atoms): 332 to 940 s each on 16 vCPUs (AMD EPYC, Intel Xeon).", "PBEsol single points without a core hole and with each, in VASP, from a semilocal warm-up, 4 runs (160 to 161 atoms): 110 to 387 s each on 16 vCPUs (AMD EPYC).", "PBEsol single point without a core hole, in VASP, from a semilocal warm-up (160 atoms): 184 s on 16 vCPUs (AMD EPYC)."]}